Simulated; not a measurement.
{"formula": "BaTb2S4", "space_group": "Pnma", "property": "point defect", "of": {"defect": "Tb on Ba's site"}, "method": {"name": "HSE06 supercell at one k-point, with the atoms held where r²SCAN+rVV10 left them after a search in PBEsol, and corrected for its size, with the 4f electrons of Tb held in the core, as many as Tb³⁺ has", "program": "VASP 6.6.1, with our DFT code for the band gap and the permittivities, and pydefect 0.10.1 for the correction", "known_error": "This sort of defect wasn't checked systematically, but donors' levels deeper than 0.1 eV were 0.3 eV from measured ones on average, and anion vacancies' 0.5 eV; any level at which the 4f shell of Tb gains or loses an electron is missing, and so is any charge that needs one."}, "notes": ["Charges from +1 to −1 were calculated, in a supercell of 84 atoms whose images lie 12.1 Å apart. There, at one mean-value k-point, away from Γ, VASP relaxed ten defect structures with PBEsol, and then, with r²SCAN+rVV10, the best at each charge that the defect held. A relaxation stops, often at its first step in the second functional, once it is predicted to gain under 4 meV more in the first or 8 meV in the second, and that gain is counted. One that runs out of steps may have up to 50 meV left. The size correction (after Kumagai and Oba) uses a static permittivity of 13.7 to 15.5 by axis.", "Only the nearest neighbours are listed, so longer bonds may be left out.", "The remaining notes are on the crystal's structure and ground state.", "Tb is calculated as trivalent, with its 4f electrons held in the core, so their moment and levels are left out. Its PAW file is pslibrary's, regenerated with an added f projector that was set by agreement with VASP.", "The gap in r²SCAN+rVV10 is usually too narrow, but the 4f levels that are left out, above all Pr's and Tb's, can really lie inside a wide gap, and make the real one narrower still."], "caution": "Some of these results are doubtful; see the notes after them.", "structure": {"cell": {"a": 12.22, "b": 4.044, "c": 14.525}, "sites": [["Ba", "4c", 0.2432, 0.25, 0.1614], ["Tb", "4c", 0.0697, 0.25, 0.392], ["Tb", "4c", 0.0781, 0.25, 0.8979], ["S", "4c", 0.0808, 0.25, 0.5781], ["S", "4c", 0.2916, 0.25, 0.8345], ["S", "4c", 0.3737, 0.25, 0.5229], ["S", "4c", 0.4791, 0.25, 0.2827]], "relaxed_in": "r²SCAN+rVV10", "starting_structure": "a calculated one from the Materials Project"}, "values": {"host_band_gap_eV": 2.58, "stable_charges": [1, 0], "transition_levels": [{"charges": "+1/0", "above_valence_band_eV": 2.55, "below_conduction_band_eV": 0.03, "kind": "shallow donor"}]}, "ground_state": {"method": "r²SCAN+rVV10", "program": "our DFT code", "energy_above_hull_meV_per_atom": 0, "magnetic_order_without_4f_moments": "none"}, "notes_on_the_results": {"notes": ["VASP then ran HSE06 on two of the defect's structures and on the perfect cell, with the atoms held. Those are the states that were stable in r²SCAN or might become so, and the hybrid hasn't tested any other charge. The valence-band top is the perfect cell's highest level, moved by r²SCAN's step from its k-point to the true top, and the gap of 2.6 eV is HSE06's by our DFT code. The 4f electrons of Tb are held in the core, so any band edge, level or trapping that they would bring is left out.", "As the Fermi level rises through the gap, the defect's charge goes from +1 to 0. (+1/0) is shallow: no deeper state of its electron was found, and a hydrogen-like model with a calculated band mass of 0.49 free-electron masses binds it by roughly 0.032 eV. No negative state was found to be stable in the gap.", "Counting from the valence-band top, the study from r²SCAN+rVV10's energies, in the same gap, has (+1/0) shallow, about 0.032 eV from the conduction-band bottom by a hydrogen-like model.", "At a charge of +1, it has 8 S at 2.98 to 3.16 Å, where Ba had 8 S at 3.19 to 3.38 Å.", "At a charge of −1 the extra electrons spread widely from each of the search's usual starting structures that settled in PBEsol, whose conduction band lies too low. So four distorted starting structures were relaxed again at a k-point where that band lies 0.69 eV higher. None gave a settled structure with those electrons localised in the gap. A DX centre isn't ruled out.", "A shallow level's depth isn't the hybrid's own, since the model takes its mass and permittivity from the study in r²SCAN. HSE06 often makes so wide a gap too narrow, by a few tenths of an eV or, in the widest, by over 2 eV, so levels may lie further from one edge or both than is given, and one just inside the true gap may be missed."]}, "run_times": {"this_property": ["Our DFT code, r²SCAN single point (28 atoms, 12 k-points): 29 s on 4 vCPUs (Intel Xeon).", "Our DFT code, r²SCAN single point (28 atoms, 81 k-points): 12 s on 16 vCPUs (Intel Xeon).", "Our DFT code, r²SCAN single point with band energies (28 atoms, 12 k-points, bands at 45 k-points): 22 s on 16 vCPUs (Intel Xeon).", "Our DFT code, r²SCAN single point with band energies, 2 runs (28 atoms, bands at 4 k-points): 35 s (24 k-points) and 40 s (12 k-points) on 4 vCPUs (Intel Xeon).", "Our DFT code, HSE06 single point (28 atoms, 12 k-points): 2.6 min on 32 vCPUs (Intel Xeon).", "Our DFT code, r²SCAN DFPT Γ-point phonons, permittivity and Born charges with their ground state (28 atoms, 24 k-points, 160-point k-mesh for the field's response in a reduced basis): 34 min on 16 vCPUs (Intel Xeon).", "pydefect, finite-size charge corrections, 11 runs: 2 to 3 s each on 4 vCPUs (AMD EPYC), summing to 29 s.", "Its runs, timed or not, include those on the perfect crystal, and the semilocal search for the defect's structures."]}}